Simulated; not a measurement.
{"formula": "MnPSe3", "space_group": "R-3", "property": "relaxed structure and ground state", "method": {"name": "r²SCAN0", "program": "dft", "in_general": "The crystal is relaxed with density functional theory in a plane-wave PAW code, using r²SCAN0, a hybrid of r²SCAN with a quarter of exact exchange, with spin. DFT starts from a learned potential's guess (PET-MAD or PET-OMat) where that lies near the starting structure, and from the starting structure too where the guess goes far. A few collinear magnetic orders are tried wherever a moment survives, and the relaxation keeps the starting symmetry unless such an order lowers it. All this is at 0 K, for perfectly ordered crystals, without zero-point energy, spin–orbit coupling, a Hubbard U or long-range dispersion forces. Here r²SCAN relaxes each crystal first and searches its magnetic orders. r²SCAN0 then relaxes it again on a coarser k-mesh, and its energy is corrected to the usual mesh by the change that r²SCAN shows between the two. In HSE06, where we tested it, that leaves an error of about 2 meV per atom in an insulator, and up to 20 in a metal. Where both functionals give a crystal no moments and a gap of over 0.15 eV, and r²SCAN shows that the coarser mesh displaces its structure, that is corrected in the same way."}, "structure": {"cell": {"a": 6.406, "c": 21.1}, "sites": [["Mn", "6c", 0, 0, 0.1671], ["P", "6c", 0, 0, 0.4477], ["Se", "18f", 0.0057, 0.3406, 0.2475]], "relaxed_in": "r²SCAN0", "starting_structure": "a calculated one from the Materials Project", "before_relaxation": {"space_group": "R-3", "cell": {"a": 6.4, "c": 20.716}, "sites": [["Mn", "6c", 0, 0, 0.1676], ["P", "6c", 0, 0, 0.4464], ["Se", "18f", 0.0017, 0.3378, 0.2488]]}}, "values": {"volume_Å3_per_atom": 25.0, "density_g_per_cm3": 4.29, "formation_energy_eV_per_atom": -0.659, "band_gap_eV": 3.64, "least_direct_gap_eV": 3.64, "magnetic_order": "antiferromagnetic", "net_spin_moment_μB_per_formula_unit": 0.0, "largest_atomic_spin_moment_μB": 4.57}, "notes_on_the_results": {"notes": ["Relaxed MnPSe₃: space group R-3, 10 atoms in the primitive cell, 25.00 Å³ per atom, 4.29 g/cm³", "Neighbours: Mn has 6 Se at 2.75 Å [MnSe₆ octahedron, angles 85 to 95°]. P has 3 Se at 2.18 Å and 1 P at 2.21 Å. Se has 1 P at 2.18 Å and 2 Mn at 2.75 Å. The shortest Mn–Mn distance is 3.70 Å.", "The strongest bonds, judged by their lengths, form layers, and the shortest contact between those is Se–Se at 4.19 Å.", "Formation energy: −0.659 eV per atom, from antiferromagnetic δ-Mn (space group Im-3m, not its usual form), black P (space group Cmce; measured enthalpies usually start from red P or else from white P, which lies higher) and trigonal Se (space group P3_121).", "Magnetism: antiferromagnetic, with no net moment. Spins are opposed in all of the Mn–Mn pairs at 3.70 Å. The spins form alternating (101) layers, 1.8 to 3.6 Å apart. The moments within atomic spheres, whose radii are about 0.4 of each atom's shortest bond and so grow with it, are Mn ±4.57 μB. r²SCAN searched the magnetic orders from eight collinear starts, and its best with opposed spins was then relaxed in r²SCAN0, as were parallel spins. In r²SCAN0 it lies 19.1 meV per Mn below them. In r²SCAN itself, the best order with opposed spins lies 42 meV per Mn below parallel spins.", "r²SCAN had relaxed the crystal to 24.70 Å³ per atom.", "Band gap (r²SCAN0): 3.64 eV, direct, at a point near k = (0.34, 0.33, 0.4). On this structure r²SCAN's gap is 1.83 eV, from a point near k = (0.35, −0.18, 0.54) to a point near k = (0.33, 0.33, 0.12), and its least direct gap is 1.84 eV. Here k is in the reciprocal axes of the conventional cell."]}, "run_times": {"this_calculation": ["r²SCAN single point, 7 runs (spin-polarised): from 5 s (10 atoms, 25 k-points) to 11 s (20 atoms, 32 k-points, light settings) on 4 vCPUs (AMD EPYC), summing to 57 s.", "r²SCAN single point, 7 runs (spin-polarised): from 7 s (20 atoms, 32 k-points, light settings) to 15 s (10 atoms, 196 k-points) on 16 vCPUs, summing to 69 s.", "r²SCAN relaxation, 4 runs (10 atoms, spin-polarised): from 10 s (50 k-points, 6 steps) to 19 s (81 k-points, 8 steps) on 16 vCPUs, summing to 55 s.", "r²SCAN0 single point, 2 runs (10 atoms, 25 k-points, spin-polarised): 22 to 39 s each on 16 vCPUs (AMD EPYC).", "PBEsol+U single point, 2 runs (10 atoms, 16 k-points, spin-polarised): 5 to 6 s each on 4 vCPUs (AMD EPYC).", "r²SCAN0 single point, 2 runs (10 atoms, 25 k-points, spin-polarised): 68 s to 1.7 min each on 16 vCPUs (AMD EPYC).", "r²SCAN0 relaxation, 2 runs (10 atoms, 25 k-points, spin-polarised): 67 s (5 steps) and 89 s (7 steps) on 16 vCPUs (AMD EPYC).", "r²SCAN single point with band energies, 3 runs (10 atoms, 196 k-points, spin-polarised): from 13 s (bands at 45 k-points) to 29 s (bands at 46 k-points) on 16 vCPUs, summing to 56 s.", "r²SCAN0 single point with band energies (10 atoms, 32 k-points, bands at 4 k-points, spin-polarised): 61 s on 16 vCPUs (AMD EPYC).", "Together these used 2.9 vCPU-hours."]}}